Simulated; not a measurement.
{"film": "amorphous In–Ga–Zn oxide (In:Ga:Zn = 1:4:1)", "defect": "an oxygen vacancy", "method": "Plane-wave PAW DFT in VASP 6.6.1, with the potentials In_d, Ga_d_GW, Zn, O and H, at 450 eV, in a periodic amorphous cell of about 72 metal atoms, made self-consistent at the one k-point (¼, ¼, ¼). Each run begins with a rough one in PBEsol, which in a charged cell gives a BRMIX warning, as it starts from neutral atoms. Every run is a single point at a structure that r²SCAN relaxed in our DFT code, in a cell that a learned potential had quenched. A defect's structure is a minimum from a search about one site. It needn't be the lowest there, nor its charge the stable one. The cell has one defect for about 100 O, and a uniform background cancels any charge. Its O are matched to the perfect film's by the least movement, which also names any vacant site, and a distance from the defect is from the nearest of that site and its H. r²SCAN and LAK are meta-GGAs, and HSE06 is a screened hybrid. A quadrupole coupling, as NMR sees it, is C_Q = eQV_zz/h, where V_zz is the largest principal value in size of the electric field gradient at the nucleus, with the atoms at rest and no spin. η is that tensor's asymmetry, from 0 to 1, and near 1 the sign of C_Q means little. Q is 2.85783 for ²H, −25.58 for ¹⁷O, 772 for ¹¹⁵In, 107 for ⁷¹Ga and 122 for ⁶⁷Zn, in mb (Pyykkö, Mol. Phys. 116, 1328, 2018), the last good to 8%. The cores are frozen, so their polarisation is left out. The atoms described are any H, any hydroxyl's O, the nearest metal to any H on metal and, where electrons are trapped, the nearby metal or pair of metals whose spheres gain most s electrons in r²SCAN. Beside an H, those must also match the metals that hold the electrons in our DFT code. If that leaves no O or no metal, the most changed one is added, which is that within 4 Å whose 1s level the defect moves most, up or down. In, Ga and Zn count as bonded to O within 2.65, 2.35 and 2.5 Å, and to H within 2.45, 2.2 and 2.25, and H to O within 1.3.", "film's_making": "The film is modelled by 8 cubic, periodic and stoichiometric cells of 174 atoms, with no surface and no hydrogen of their own. A learned potential cooled each from a melt, at 10 K/ps from 1,900 to 700 K, at no pressure. r²SCAN relaxed the cells to zero pressure, though a cube keeps a shear stress of about 1 GPa, and aged them: it put a vacancy (neutral, and +2) or a proton at each O, or a hydride beside each metal atom, relaxed, undid that and relaxed again, and kept any form that was over 0.04 eV lower with no O–O or metal–metal bond. A wider search can still find lower ones. A sputtered or ALD film isn't made so, and its structure may differ.", "known_errors": "Against PySCF's r²SCAN with all electrons in 11 small molecules, the gradients at In, Ga and Zn were on average 10 to 12% too small with the usual potentials, and 2 to 4% with semicore ones, which free the next s and p shells. With either they were about 4% too small at O, and 3% too large at H. In four cells of amorphous InGaZnO₄, semicore potentials raised In's by 10%, Ga's by 9% and Zn's by 4%. No value here is corrected for that. In five defects' cells with the usual potentials, a cutoff of 600 eV or four k-points moved an element's in r²SCAN by under 1% on average. No larger cell was tried, and no second code has repeated a film.", "lab_check": "Against seven measured couplings of Zn, Ga and O in crystalline oxides and hydroxides, r²SCAN's median miss was 20%, which misses our bar of 15%, LAK's 20% and HSE06's 18%. r²SCAN's were 20 to 26% too small at three Ga, 43% at the one Zn, and up to 17% too large at three O. With semicore potentials, which we tried afterwards, its median miss was 18%. We found none at In or H, or in a film.", "series": "Quadrupole couplings: oxygen vacancies in amorphous In–Ga–Zn oxide (In:Ga:Zn = 1:4:1)", "cell": {"name": "cell 1, site 78", "atoms_with_no_defect": "In12 Ga48 Zn12 O102", "side_Å": 12.91, "film's_density_g/cm³": 5.53}, "charge": "+2", "metals_about_the_vacant_site_in_the_perfect_film": "InGa2", "atoms_within_4_Å_of_the_defect_or_described_below,_by_their_numbers_in_this_cell,_xyz_in_Å": "the vacant site: 0.00 0.00 0.00; Ga 39: 1.96 -1.65 0.55; O 72: 0.47 -2.16 1.56; In 11: -2.49 -0.98 -0.47; O 130: -1.71 1.77 1.21; O 101: 1.53 -2.10 -1.21; O 83: 0.05 2.92 -0.86; Ga 17: -0.28 2.91 0.94; O 138: -2.43 -1.13 1.55; O 99: 3.06 -0.19 0.70; O 142: -2.75 0.74 -1.54; O 165: -1.62 -2.56 -1.39; Ga 21: -1.09 -1.89 2.54; O 143: 2.58 1.26 -1.81; Zn 65: 1.45 -1.04 -2.91; O 85: 1.30 2.65 1.84; O 89: -0.35 -0.56 -3.55; Ga 28: 1.76 2.89 -1.39; Ga 30: 3.86 0.27 -0.97", "about_this_form": ["The film doesn't go back once this defect is undone, so its changes include a lasting rearrangement."], "nuclei": [{"nucleus": "¹⁷O of atom 143", "is": "the most changed O within 4 Å", "neighbours_(and_how_many_O_each_metal_has)": "Ga at 1.83 Å (4 O), Ga at 1.87 Å (4 O), Ga at 2.02 Å (6 O)", "from_the_defect_Å": 3.39, "in_the_perfect_film": "Ga at 1.82 Å (4 O), Ga at 1.87 Å (4 O), Ga at 1.99 Å (5 O)", "moved_from_there_Å": 0.15, "in_the_perfect_film_in_r²SCAN": {"C_Q_MHz": 4.15, "η": 0.7}, "C_Q_MHz": {"r²SCAN": -3.45, "LAK": -3.19, "HSE06": -3.63}, "η": {"r²SCAN": 0.91, "LAK": 0.92, "HSE06": 0.91}}, {"nucleus": "⁷¹Ga of atom 30", "is": "the most changed metal within 4 Å", "neighbours": "O at 1.83, 1.86, 1.88 and 1.91 Å; nearest metal Ga at 2.99 Å", "from_the_defect_Å": 3.99, "in_the_perfect_film": "O at 1.82, 1.86, 1.86 and 1.93 Å; nearest metal Ga at 3.00 Å", "moved_from_there_Å": 0.12, "in_the_perfect_film_in_r²SCAN": {"C_Q_MHz": 10.2, "η": 0.72}, "C_Q_MHz": {"r²SCAN": -8.9, "LAK": -9.0, "HSE06": -9.3}, "η": {"r²SCAN": 0.88, "LAK": 0.87, "HSE06": 0.88}}], "other_atoms_within_4_Å": {"columns": "the atom (and its neighbours), its distance from the defect in Å, C_Q in MHz in the perfect film in r²SCAN, the same here in r²SCAN, LAK and HSE06, and η here in r²SCAN", "rows": ["Ga 39 (4 O) 2.62 -7.4 18.0 18.0 18.9 0.76", "O 72 (Ga3, was Ga3Zn) 2.71 -4.29 5.87 5.58 6.06 0.71", "In 11 (4 O, was 5 O) 2.72 197 244 240 261 0.47", "O 130 (InGaZn) 2.74 3.16 -4.44 -4.21 -4.60 1.00", "O 101 (Ga2Zn) 2.86 6.57 6.77 6.42 6.92 0.51", "O 83 (InGa2) 3.04 5.58 3.40 3.12 3.55 0.88", "Ga 17 (4 O) 3.07 19.6 11.9 11.9 12.5 0.80", "O 138 (InGa2) 3.09 6.41 6.19 5.78 6.41 0.30", "O 99 (Ga3) 3.14 6.56 6.60 6.15 6.80 0.05", "O 142 (In2Ga) 3.24 5.09 5.83 5.44 5.98 0.16", "O 165 (In2Ga) 3.33 5.91 5.96 5.59 6.15 0.55", "Ga 21 (4 O) 3.35 -12.6 -10.3 -10.3 -10.7 0.40", "Zn 65 (4 O) 3.42 33.5 22.2 22.7 22.6 0.67", "O 85 (Ga2Zn, was InGaZn2) 3.48 -3.23 -5.65 -5.46 -5.77 0.86", "O 89 (InGaZn) 3.62 4.65 4.67 4.40 4.79 0.49", "Ga 28 (4 O) 3.66 18.5 20.8 20.7 21.4 0.45"]}, "run_times": ["r²SCAN ground state, with core levels and field gradients, in VASP, 2 runs (173 to 174 atoms): 453 to 524 s each on 16 vCPUs (AMD EPYC).", "LAK ground state, with core levels and field gradients, in VASP (173 atoms): 472 s on 16 vCPUs (AMD EPYC).", "HSE06 ground state, with core levels and field gradients, in VASP (173 atoms): 2,310 s on 16 vCPUs (Intel Xeon)."]}